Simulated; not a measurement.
{"material": "amorphous SiO₂/largely crystalline HfO₂ with an oxide layer of 75% Ag and 25% Sr", "family": "dipole layers between amorphous silica and largely crystalline hafnia", "design": {"dopant": "Ag", "codopant": "Sr", "share": 25}, "added_cations_1e14_per_cm2": {"Ag": 5.44, "Sr": 1.81}, "method": "Learned potentials made this structure. NEP89 quenched the two films, and PET-MAD relaxed them, and then, with every mass set to 25 u, melted the middle of the stack at 5000 K, held it at 3200 K for 4.5 ps, cooled it to 1400 K in 9 ps and then to 100 K, and relaxed it. r²SCAN at 500 eV (PAW, Γ point, dipole correction) then relaxed it for up to 12 steps, towards 0.12 eV/Å. Atoms tagged 0 stayed where the potentials put them, and those tagged 2 moved as one body. The undoped stacks' and crystalline oxides' values were calculated beforehand in the DFT code, with the same PAW files. A threshold shift is the vacuum step of a blank, which is the same stack with a layer of HfO₂, less this stack's.", "check_against_measurements": "This method missed its check: for six elements, differences between mean shifts were 0.32 V off, where 0.25 was allowed and predicting no change gives 0.44. That supports a large change's direction, and not its size. The other quantities are unchecked. No measured shift was compared for Ag. Measured with Sr alone, in other stacks: the most negative of five caps of unknown dose (Kirsch et al., Applied Physics Letters, 2008), whose shifts were 0.25 to 0.6 V in size (Sivasubramani et al., VLSI Symposium 2007).", "limits": "There is no silicon channel, gate metal or fixed charge, and the layer was put at the interface by hand. The potentials have no explicit long-range electrostatics. PET-MAD's energies favour large dipoles more than r²SCAN's do, so it probably exaggerates differences between layers. The slab's free faces can set its gap. The melt's height is fixed by an assumed volume for each oxide, which the added thickness mostly repeats.", "note": "This is one small glass. Its step scatters from glass to glass by 0.6 to 1.2 V, depending on the layer, so only the mean of many is a prediction. A state's shares are as the DFT code divides it among the atoms, and another division would give other shares.", "zero_of_the_shifts": "The blank only adds HfO₂ to HfO₂, which should shift nothing, yet its vacuum step lies 0.26 ± 0.05 V from that of the stack with no layer, for an unknown cause. So the zero of these shifts is unsure by about that much, and those from the blank were mostly more negative than the measured ones.", "threshold_shift_of_all_cells_V": {"mean": -1.051, "standard_error": 0.075, "cells": 123, "mean_from_the_stack_with_no_layer": -0.787}, "r2SCAN": {"vacuum_step_hafnia_less_silica_eV": 0.968, "slab_gap_eV": 1.776, "highest_filled_state_shares": {"O": 0.46, "Si": 0.0, "Hf": 0.04, "Ag": 0.5, "Sr": 0.0}, "lowest_empty_state_shares": {"O": 0.52, "Si": 0.26, "Hf": 0.01, "Ag": 0.18, "Sr": 0.02}, "threshold_shift_V": -1.852, "largest_force_left_eV_per_angstrom": 0.454, "dopants": {"Ag": {"effective_coordination_number": 2.96, "oxygen_bond_angstrom": 2.288, "share_of_its_oxygens_on_Si": 0.44, "share_of_its_oxygens_on_Hf": 0.78}, "Sr": {"effective_coordination_number": 4.59, "oxygen_bond_angstrom": 2.496, "share_of_its_oxygens_on_Si": 0.89, "share_of_its_oxygens_on_Hf": 0.56}}, "Si_O_Si_bridges": 39, "oxygens_on_one_Si": 16, "O_O_bonds": 0}, "structure_from_the_learned_potentials": {"cell_angstrom": [10.5, 10.5, 29.0], "elements": "O Si O O O O Si O O O Si O O Si O O Si Si Si O O Si O O O Si Si O Si O O O Si O O Si Si O O Si O Si O Si O O O O Si Si O O Si O O Si O O Si O O O O O O O Si O O O Si O O O Hf O O O O O Hf O O Hf O O Hf O O O Hf O O O Hf O O O Hf O Hf O O O O O O O O O O O Hf O O Hf Hf Hf O O Hf O O Hf Hf Hf Hf Hf Hf Hf O O O Hf Hf Hf O O O O O O Hf O O Ag Sr Ag Ag Ag O Sr O Ag Ag O O", "tags": "0100100010110011011101001011001101001001100010000001001000010111011011111122122211121122122121122121112221121222221121222221212221111111211112121111111111111", "positions_angstrom": [[7.891, 5.193, 6.534], [9.309, 1.802, 10.572], [6.822, 0.282, 8.264], [1.609, 0.13, 8.215], [1.78, 2.061, 10.426], [0.536, 1.276, 6.093], [8.693, 3.921, 7.199], [8.406, 7.182, 8.236], [3.31, 9.952, 13.174], [0.491, 7.145, 8.128], [8.747, 4.681, 10.362], [7.795, 1.821, 10.054], [2.058, 3.404, 5.585], [9.74, 7.282, 9.174], [9.699, 6.073, 10.273], [9.334, 8.52, 12.431], [4.563, 2.6, 8.473], [1.641, 9.952, 13.106], [2.184, 4.662, 15.986], [7.417, 4.765, 11.176], [5.439, 8.671, 7.968], [9.979, 9.484, 11.33], [3.94, 5.146, 5.446], [1.858, 6.798, 5.855], [2.763, 3.981, 12.044], [4.308, 0.776, 6.144], [8.065, 1.201, 15.882], [1.094, 9.678, 11.594], [6.03, 9.64, 9.118], [7.02, 7.79, 6.062], [4.242, 2.175, 13.862], [1.647, 1.04, 13.636], [7.302, 1.797, 8.53], [9.777, 8.761, 9.876], [4.41, 7.724, 5.7], [0.564, 7.515, 6.532], [10.121, 7.771, 13.692], [9.622, 7.086, 5.904], [4.414, 2.258, 5.396], [2.707, 3.421, 10.584], [9.423, 0.52, 11.558], [1.221, 1.483, 9.017], [6.127, 2.892, 8.571], [3.434, 6.524, 6.182], [8.213, 10.075, 15.762], [3.928, 3.719, 7.518], [5.436, 10.142, 5.787], [4.317, 1.161, 7.736], [8.194, 6.815, 6.655], [3.628, 3.622, 5.93], [8.135, 2.38, 7.246], [2.987, 5.508, 14.873], [0.884, 2.815, 6.514], [3.536, 6.479, 7.792], [10.135, 1.354, 9.252], [1.424, 10.497, 6.593], [8.848, 4.271, 8.759], [2.868, 0.084, 5.856], [5.616, 8.594, 6.351], [9.667, 3.336, 11.07], [0.703, 9.109, 6.274], [9.237, 2.093, 15.122], [8.836, 4.453, 17.606], [5.896, 9.47, 10.62], [10.112, 3.799, 6.425], [4.104, 2.803, 9.999], [3.072, 6.107, 9.272], [1.507, 2.741, 8.03], [3.497, 7.015, 10.446], [0.362, 6.421, 13.24], [3.283, 0.917, 14.044], [2.365, 4.71, 9.545], [3.582, 5.913, 19.935], [3.231, 8.115, 15.763], [10.207, 0.598, 22.075], [8.459, 9.981, 21.788], [0.726, 4.11, 15.566], [6.707, 9.659, 23.6], [8.458, 7.258, 21.596], [8.454, 2.008, 21.588], [8.608, 4.286, 19.565], [3.15, 3.467, 16.56], [0.185, 0.412, 19.909], [4.956, 8.512, 23.177], [9.743, 5.825, 19.908], [6.035, 7.303, 14.525], [1.456, 8.514, 23.181], [1.455, 4.735, 21.79], [2.101, 5.472, 17.415], [4.956, 9.982, 21.785], [8.456, 3.259, 23.174], [6.586, 1.632, 15.462], [8.457, 4.733, 21.788], [8.108, 7.336, 17.463], [8.367, 7.478, 19.434], [3.207, 1.966, 23.544], [3.211, 7.218, 23.553], [8.484, 1.63, 17.41], [6.706, 5.847, 22.079], [3.098, 3.089, 19.568], [7.396, 8.217, 15.883], [1.018, 1.969, 17.501], [4.954, 4.734, 21.789], [6.703, 7.219, 23.548], [6.705, 1.967, 23.542], [4.74, 0.778, 17.642], [10.2, 3.172, 19.504], [4.952, 7.259, 21.593], [3.542, 8.603, 19.004], [4.954, 2.008, 21.588], [10.203, 1.965, 23.547], [1.456, 9.983, 21.788], [3.206, 0.598, 22.073], [1.453, 7.261, 21.598], [6.685, 8.469, 19.647], [4.839, 1.677, 19.399], [8.458, 8.511, 23.179], [4.538, 6.678, 15.728], [3.205, 9.66, 23.601], [1.453, 2.01, 21.591], [4.955, 3.259, 23.174], [10.208, 9.658, 23.604], [10.204, 7.216, 23.556], [1.514, 9.332, 19.56], [10.206, 5.849, 22.082], [1.343, 2.047, 19.444], [1.454, 3.261, 23.176], [6.708, 0.596, 22.073], [3.205, 5.849, 22.081], [4.86, 2.38, 16.116], [10.224, 8.408, 19.306], [2.979, 0.563, 19.946], [6.536, 0.916, 19.992], [9.993, 2.948, 16.832], [3.698, 4.598, 18.43], [5.049, 7.364, 19.363], [6.705, 4.407, 23.602], [6.984, 5.786, 19.881], [4.907, 6.124, 17.674], [1.722, 9.758, 17.664], [5.417, 4.348, 15.326], [10.205, 4.406, 23.604], [3.71, 9.542, 17.054], [3.204, 4.407, 23.604], [9.052, 7.59, 14.851], [8.407, 0.075, 19.088], [5.314, 4.156, 12.916], [5.374, 8.485, 12.699], [2.099, 6.776, 12.071], [0.69, 6.849, 18.143], [5.293, 3.246, 18.129], [0.534, 3.956, 13.207], [3.531, 0.597, 15.598], [7.143, 4.663, 16.417], [10.427, 9.856, 16.466], [0.784, 8.964, 14.068], [5.55, 8.501, 16.857]]}, "structure_after_r2SCAN": {"cell_angstrom": [10.5, 10.5, 29.0], "elements": "O Si O O O O Si O O O Si O O Si O O Si Si Si O O Si O O O Si Si O Si O O O Si O O Si Si O O Si O Si O Si O O O O Si Si O O Si O O Si O O Si O O O O O O O Si O O O Si O O O Hf O O O O O Hf O O Hf O O Hf O O O Hf O O O Hf O O O Hf O Hf O O O O O O O O O O O Hf O O Hf Hf Hf O O Hf O O Hf Hf Hf Hf Hf Hf Hf O O O Hf Hf Hf O O O O O O Hf O O Ag Sr Ag Ag Ag O Sr O Ag Ag O O", "tags": "0100100010110011011101001011001101001001100010000001001000010111011011111122122211121122122121122121112221121222221121222221212221111111211112121111111111111", "positions_angstrom": [[7.891, 5.193, 6.534], [9.332, 1.79, 10.564], [6.822, 0.282, 8.264], [1.609, 0.13, 8.215], [1.775, 2.075, 10.416], [0.536, 1.276, 6.093], [8.693, 3.921, 7.199], [8.406, 7.182, 8.236], [3.863, 9.949, 12.649], [0.491, 7.145, 8.128], [8.795, 4.681, 10.348], [7.813, 1.808, 10.051], [2.058, 3.404, 5.585], [9.74, 7.282, 9.174], [9.71, 6.075, 10.258], [9.831, 8.509, 12.409], [4.563, 2.6, 8.473], [2.193, 9.936, 12.752], [3.12, 4.564, 15.598], [7.44, 4.788, 11.106], [5.439, 8.671, 7.968], [10.242, 9.525, 11.26], [3.94, 5.146, 5.446], [1.858, 6.798, 5.855], [2.841, 3.881, 12.089], [4.308, 0.776, 6.144], [8.962, 1.22, 15.515], [1.361, 9.858, 11.337], [6.03, 9.64, 9.118], [7.02, 7.79, 6.062], [4.884, 2.071, 13.517], [2.267, 0.921, 13.496], [7.302, 1.797, 8.53], [9.855, 8.772, 9.848], [4.41, 7.724, 5.7], [0.564, 7.515, 6.532], [10.822, 7.653, 13.437], [9.622, 7.086, 5.904], [4.414, 2.258, 5.396], [2.745, 3.397, 10.616], [9.547, 0.502, 11.523], [1.221, 1.483, 9.017], [6.127, 2.892, 8.571], [3.434, 6.524, 6.182], [9.109, 10.084, 15.4], [3.928, 3.719, 7.518], [5.436, 10.142, 5.787], [4.317, 1.161, 7.736], [8.194, 6.815, 6.655], [3.628, 3.622, 5.93], [8.135, 2.38, 7.246], [3.91, 5.379, 14.432], [0.884, 2.815, 6.514], [3.536, 6.479, 7.792], [10.131, 1.377, 9.211], [1.424, 10.497, 6.593], [8.848, 4.271, 8.759], [2.868, 0.084, 5.856], [5.616, 8.594, 6.351], [9.674, 3.334, 11.048], [0.703, 9.109, 6.274], [10.118, 2.158, 14.801], [9.711, 4.402, 17.252], [5.979, 9.434, 10.615], [10.112, 3.799, 6.425], [4.115, 2.759, 9.995], [3.245, 6.056, 9.31], [1.507, 2.741, 8.03], [3.815, 6.915, 10.434], [0.907, 6.308, 12.834], [3.936, 0.803, 13.704], [2.446, 4.71, 9.593], [4.622, 5.802, 19.538], [4.29, 7.953, 15.299], [11.238, 0.507, 21.677], [9.491, 9.89, 21.39], [1.598, 4.108, 15.36], [7.739, 9.568, 23.202], [9.489, 7.167, 21.198], [9.486, 1.917, 21.191], [9.6, 4.207, 19.208], [4.05, 3.339, 16.136], [1.196, 0.287, 19.533], [5.988, 8.421, 22.779], [10.796, 5.693, 19.515], [7.01, 7.295, 14.316], [2.487, 8.423, 22.783], [2.487, 4.644, 21.393], [3.219, 5.466, 16.966], [5.987, 9.891, 21.388], [9.487, 3.168, 22.777], [7.475, 1.625, 15.064], [9.488, 4.642, 21.391], [9.033, 7.281, 17.17], [9.396, 7.383, 19.098], [4.239, 1.876, 23.146], [4.242, 7.127, 23.155], [9.365, 1.585, 17.063], [7.738, 5.756, 21.682], [4.08, 2.965, 19.149], [8.309, 8.212, 15.652], [2.014, 1.739, 17.067], [5.986, 4.643, 21.391], [7.734, 7.128, 23.15], [7.737, 1.876, 23.144], [5.625, 0.627, 17.212], [11.203, 3.04, 18.863], [5.984, 7.168, 21.195], [4.491, 8.447, 18.664], [5.986, 1.917, 21.191], [11.234, 1.874, 23.15], [2.487, 9.892, 21.39], [4.237, 0.507, 21.676], [2.484, 7.17, 21.2], [7.724, 8.381, 19.357], [5.829, 1.531, 18.992], [9.489, 8.42, 22.781], [5.587, 6.447, 15.436], [4.236, 9.569, 23.203], [2.484, 1.919, 21.193], [5.986, 3.168, 22.776], [11.239, 9.567, 23.206], [11.235, 7.125, 23.159], [2.528, 9.136, 19.253], [11.237, 5.758, 21.684], [2.364, 1.876, 19.012], [2.486, 3.17, 22.779], [7.74, 0.505, 21.675], [4.236, 5.758, 21.683], [5.694, 2.168, 15.758], [11.244, 8.27, 18.953], [3.995, 0.434, 19.54], [7.542, 0.828, 19.562], [10.957, 2.853, 16.657], [4.699, 4.497, 18.059], [6.103, 7.3, 18.931], [7.737, 4.316, 23.204], [8.021, 5.669, 19.496], [6.005, 5.924, 17.346], [2.657, 9.529, 17.313], [6.259, 4.371, 14.973], [11.237, 4.315, 23.207], [4.601, 9.348, 16.68], [4.236, 4.316, 23.206], [9.977, 7.476, 14.763], [9.428, -0.075, 18.683], [5.565, 4.203, 12.642], [5.684, 8.351, 12.761], [3.216, 6.633, 12.654], [1.633, 6.737, 17.625], [6.229, 3.07, 17.671], [0.612, 3.926, 13.205], [4.411, 0.346, 15.166], [8.071, 4.56, 15.99], [11.253, 9.814, 16.301], [1.579, 8.764, 13.67], [6.467, 8.332, 16.751]]}, "run_times": ["melt and quench of 2 cells with the learned potential PET-MAD, 64 runs (157 atoms): 2,708 to 5,599 s each on 4 vCPUs (AMD EPYC, Intel Xeon).", "r²SCAN relaxation, 125 runs (157 atoms): 108 to 845 s each on 16 vCPUs (AMD EPYC, Intel Xeon).", "HSE06 single point, 4 runs (157 atoms): 424 to 968 s each on 16 vCPUs (AMD EPYC, Intel Xeon)."]}